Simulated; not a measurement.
{"formula": "HgIn2SnI4", "space_group": "C2/m", "property": "orbital make-up of the electronic states", "method": {"name": "r²SCAN+rVV10, with Löwdin's projections of the states", "program": "our DFT code", "known_error": "In our tests on 61 crystals, our DFT code and VASP agreed within 0.05 eV on a centre and 1 point on a share nine times in ten, but another choice of orbitals often changes a share by 10 to 60% of itself, and typically moves a centre by 0.1 eV, or by 0.3 for an early metal's d and 0.7 for a metal's p."}, "notes": ["Our DFT code projects the states on free atoms' orbitals, made orthogonal by Löwdin's method, and our own script averages over energy, so counts and shares are approximate.", "A shell's centre is the mean energy of the middle 80% of its filled states, over all its element's atoms, and its marks are the means around their 10% and 90% points. Its count includes its share of the bonds, so a formally empty shell has one too.", "Energies are from the valence-band top, and states are counted down to −17 eV. A shell may have gaps between its marks, so its centre is a mean and needn't be a level. Weight in a distant band can pull a mark far out, and the centre too.", "The shares of the highest filled and the lowest empty state are means over any states that are degenerate with them. Those within 0.3 eV can differ, since a flatter band nearby can outweigh that state.", "The rest of the states lies in shells that aren't named, such as most elements' outer s, or in no orbital, as between the atoms. Most metals' empty p shells aren't projected on, so their neighbours' counts and shares take in part of that weight.", "These states are calculated without spin–orbit coupling, which would split Hg 5d, I 5p, In 5p and Sn 5p.", "The remaining notes are on the crystal's structure and ground state.", "With spin–orbit coupling a gap in r²SCAN+rVV10 is usually too narrow, so it needn't be nearer the real one than the gap without."], "caution": "The crystal's structure or ground state is in some doubt; see the notes after the results.", "structure": {"cell": {"a": 13.576, "b": 4.653, "c": 9.989, "beta": 112.21}, "sites": [["Hg", "2a", 0, 0, 0], ["In", "4i", 0.336, 0, 0.8246], ["Sn", "2d", 0, 0.5, 0.5], ["I", "4i", 0.1238, 0, 0.4183], ["I", "4i", 0.3376, 0, 0.1763]], "relaxed_in": "r²SCAN+rVV10", "starting_structure": "a calculated one from the Alexandria database"}, "values": {"filled_shells": {"Hg 5d": {"electrons_per_atom": 10.0, "centre_eV": -6.33, "lower_mark_eV": -6.6, "upper_mark_eV": -6.1}, "In 5s": {"electrons_per_atom": 1.9, "centre_eV": -3.48, "lower_mark_eV": -6.0, "upper_mark_eV": -0.7}, "In 5p": {"electrons_per_atom": 1.2, "centre_eV": null, "lower_mark_eV": null, "upper_mark_eV": -1.5}, "Sn 5s": {"electrons_per_atom": 2.0, "centre_eV": -5.88, "lower_mark_eV": -8.3, "upper_mark_eV": -0.8}, "Sn 5p": {"electrons_per_atom": 1.7, "centre_eV": null, "lower_mark_eV": null, "upper_mark_eV": -2.2}, "I 5p": {"electrons_per_atom": 5.2, "centre_eV": -2.58, "lower_mark_eV": -4.6, "upper_mark_eV": -1.1}}, "shares_within_0.3_eV_of_the_valence_band_top_percent": {"I 5p": 41, "In 5s": 33, "Sn 5s": 8, "In 5p": 4, "Sn 5p": 2, "the rest": 12}, "shares_within_0.3_eV_of_the_conduction_band_bottom_percent": {"In 5p": 64, "I 5p": 10, "Sn 5p": 5, "In 5s": 4, "the rest": 16}, "shares_of_the_highest_filled_state_percent": {"I 5p": 46, "In 5s": 33, "Sn 5s": 11, "In 5p": 2, "the rest": 8}, "shares_of_the_lowest_empty_state_percent": {"In 5p": 65, "Sn 5p": 8, "I 5p": 6, "In 5s": 4, "the rest": 17}}, "ground_state": {"method": "r²SCAN+rVV10", "program": "our DFT code", "energy_above_hull_meV_per_atom": 22, "magnetic_order": "none"}, "notes_on_the_results": {"notes": ["Part of In 5p lies far down, among the s bands, which pull its lower mark down to −11.9 eV, and can pull its centre too, which comes out at −4.00 eV, so neither is given as a value.", "Part of Sn 5p lies far down, among the s bands, which pull its lower mark down to −11.9 eV, and can pull its centre too, which comes out at −4.24 eV, so neither is given as a value.", "The remaining notes are on the crystal's structure and ground state.", "At its size, the gap in r²SCAN+rVV10 is typically 20 to 40% too narrow, by our tests, and can be under half the real one."]}, "run_times": {"this_property": ["Our DFT code, r²SCAN+rVV10 single point with density of states (8 atoms, 108 k-points, 1,014-point k-mesh for the density of states): 49 s on 16 vCPUs (Intel Xeon)."]}}